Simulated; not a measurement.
{"formula": "Pt2AgAu", "space_group": "C2/m", "property": "band gap", "method": {"name": "HSE06, without phonons or spin–orbit coupling", "program": "dft", "known_error": "In our tests HSE06 closed several narrow gaps, of up to 0.3 eV, and an optical one of 0.75 eV. A zero can also be false where the real crystal has a lower symmetry."}, "caution": "The crystal's structure or ground state is in some doubt; see the notes after the results.", "structure": {"cell": {"a": 5.554, "b": 9.75, "c": 2.775, "beta": 119.56}, "sites": [["Pt", "4e", 0.25, 0.25, 0], ["Ag", "2c", 0, 0, 0.5], ["Au", "2d", 0, 0.5, 0.5]], "relaxed_in": "r²SCAN", "starting_structure": "a calculated one from the Alexandria database"}, "values": {"band_gap_eV": 0.0, "band_gap_with_spin_orbit_eV": null}, "ground_state": {"method": "r²SCAN", "program": "dft", "energy_above_hull_meV_per_atom": 28, "band_gap_eV": 0.0, "band_gap_with_spin_orbit_eV": 0.0, "magnetic_order": "none"}, "notes_on_the_results": {"notes": ["HSE06 with spin–orbit coupling wasn't run, since so plain a metal would have no gap with it either.", "The remaining notes are on the crystal's structure and ground state.", "Another structure of this formula, one from our own calculations in space group P2/m, lies 28 meV per atom below the crystal."]}, "run_times": {"this_property": ["HSE06 single point with band energies (4 atoms, 250 k-points, bands at 8 k-points): 9 s on 16 vCPUs (AMD EPYC)."]}}